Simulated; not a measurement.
{"pair": "S–Nb", "atomic_numbers": [16, 41], "series": ["Short-range repulsion between S and another atom", "Short-range repulsion between Nb and another atom"], "about": "The energy of two neutral atoms as they're pushed together, over that of the separate atoms in the same method. It sets how an ion scatters and slows in plasma etching, sputtering and implantation. Each value is that of the lowest electronic state found with the nuclei at rest. A real collision can be too fast to stay in that state, and can eject electrons, and in a solid the neighbours change the last few eV.", "method": "All-electron calculations in PySCF, spin-unrestricted, with scalar relativity (spin-free X2C), Gaussian nuclei, density fitting and no spin–orbit coupling. The basis is Dyall's uncontracted all-electron triple-zeta one, to which we added even-tempered diffuse functions, and d and f functions in its gaps. It has no counterpoise correction. Of the functionals, r²SCAN is the main one, and only ωB97M-V has a term for dispersion.", "search": "At each distance r²SCAN searched the spins and the numbers of filled σ, π, δ and φ orbitals, in the like double-zeta basis, with real orbitals and the symmetry C2v. It moved one electron at a time, tried the neighbouring distances' configurations and orbitals, and tried opposite spins on the two atoms. The other methods ranked up to twelve of its configurations within 2 eV of its lowest, in that basis. Its own lowest few and each of theirs were then run in the triple-zeta basis, where each method gives its lowest. They all start from r²SCAN's orbitals, so they can miss a state that it puts higher or lacks, as where Hartree–Fock would part the two spins further, or slide into another of the same symmetry. No solution's stability was tested, so one may be a saddle point, and too high. For each free atom, up to eight within 2 eV were run in every method. A d-block atom was also run from every high-spin filling of its s and d orbitals, and of their hybrids. Under about 100 eV, Hartree–Fock then made a like search of its own for the pair, and gives the lower of its two results. MP2 and CCSD(T) weren't run on that search's states.", "correlated_methods": "CCSD(T) is unrestricted MP2 in the triple-zeta basis, plus the difference between CCSD(T) and MP2 in the double-zeta one, without its highest empty orbitals. For the pair it's the lowest over the configurations that are lowest in r²SCAN, ωB97M-V or MP2. A run with an amplitude over 0.6 has broken down, and isn't counted, for the pair or for an atom. CCSD(T) also needs the same Hartree–Fock determinant in both bases. So under 100 eV it isn't given where a jump in the difference between their MP2 correlation energies suggests otherwise, as at about 0.2% of points. MP2 and CCSD(T) correlate the outer 19 of the 57 electrons, and are given only at distances where a gap still lies between those and the rest. In MP2 tests of four heavy pairs that freeze shallow shells, that raised the repulsion by up to 4% at 20 to 110 eV, and by up to 16% at a few eV.", "formulas": "ZBL, Kr–C and Molière aren't calculations of this pair. They're the general screened Coulomb formulas that simulators of sputtering and implantation use, with the last two on Firsov's screening length, as in SDTrimSP's manual (Mutzke et al., report IPP 2019-02).", "numerical_checks": "A sample of 89 pairs was searched again, about twice as widely. Atoms with open d shells are the hardest to search, and there is one such atom in 39 of those pairs, and two in 14. Of the sample's 1845 distances, the second search was over 0.05 eV lower at 5 (at worst by 0.08 eV, for Mg–La at 2.2 Å, or 4% of its energy of 2.11 eV), and the first at 4 (at worst by 0.12 eV, for Br–Zr at 2 Å, or 7.1% of its energy of -1.67 eV). At 24 test geometries of 12 pairs, a much finer grid, exact integrals on the same density, and dropping fewer nearly dependent functions each moved r²SCAN's repulsion by at most 0.004 eV, and at most 0.7%.", "lab_check": "This sort of pair hasn't been checked against measurements, which we have only for pairs of noble gases. Pairs of noble gases missed our check against 26 curves of 14 pairs, which were fitted to the scattering of fast beams between 1954 and 1974, and mostly come from one review (Leonas, Sov. Phys. Usp. 15, 266 (1973)). At the middles of those curves, from 0.4 to 78 eV, r²SCAN's closest approach is off by a mean 5.4% (the mark was 5%, the signed mean is +3.7% and the worst 13%), CCSD(T)'s by 5.4% and the ZBL formula's by 9.7%. In its changes between pairs, of a mean 0.61 Å, r²SCAN is off by 21% (the mark was a third), with the right sign in 219 of the 222 over 0.1 Å.", "free_atoms_in_r²SCAN": {"S": {"spin": 2, "highest_filled_level_eV": -6.39}, "Nb": {"spin": 5, "highest_filled_level_eV": -3.62}}, "energies_eV": [{"distance_Å": 0.2, "r²SCAN": 11819.4, "LDA": 11798.1, "PBE0": 11815.1, "ωB97M-V": 11819.9, "Hartree–Fock": 11832.0, "MP2": 11828.2, "CCSD(T)": 11829.1, "ZBL": 11703.3, "Kr–C": 11569.9, "Molière": 11240.7}, {"distance_Å": 0.25, "r²SCAN": 7232.6, "LDA": 7215.9, "PBE0": 7229.4, "ωB97M-V": 7233.2, "Hartree–Fock": 7241.5, "ZBL": 7216.5, "Kr–C": 7200.0, "Molière": 7149.6}, {"distance_Å": 0.3, "r²SCAN": 4736.6, "LDA": 4722.2, "PBE0": 4734.0, "ωB97M-V": 4737.3, "Hartree–Fock": 4744.6, "MP2": 4741.1, "CCSD(T)": 4742.0, "ZBL": 4709.9, "Kr–C": 4741.6, "Molière": 4856.7}, {"distance_Å": 0.35, "r²SCAN": 3291.1, "LDA": 3277.9, "PBE0": 3289.1, "ωB97M-V": 3291.8, "Hartree–Fock": 3299.9, "MP2": 3296.2, "CCSD(T)": 3297.1, "ZBL": 3206.3, "Kr–C": 3250.3, "Molière": 3453.6}, {"distance_Å": 0.4, "r²SCAN": 2362.0, "LDA": 2350.0, "PBE0": 2360.4, "ωB97M-V": 2362.5, "Hartree–Fock": 2373.0, "MP2": 2367.2, "CCSD(T)": 2368.5, "ZBL": 2255.9, "Kr–C": 2296.9, "Molière": 2537.1}, {"distance_Å": 0.45, "r²SCAN": 1686.0, "LDA": 1676.8, "PBE0": 1684.7, "ωB97M-V": 1686.2, "Hartree–Fock": 1693.0, "MP2": 1688.4, "CCSD(T)": 1689.4, "ZBL": 1629.9, "Kr–C": 1663.2, "Molière": 1908.5}, {"distance_Å": 0.5, "r²SCAN": 1226.6, "LDA": 1219.0, "PBE0": 1225.7, "ωB97M-V": 1226.8, "Hartree–Fock": 1232.6, "MP2": 1227.9, "CCSD(T)": 1228.9, "ZBL": 1203.5, "Kr–C": 1228.7, "Molière": 1461.1}, {"distance_Å": 0.6, "r²SCAN": 702.2, "LDA": 696.3, "PBE0": 701.7, "ωB97M-V": 702.5, "Hartree–Fock": 707.8, "MP2": 702.9, "CCSD(T)": 703.8, "ZBL": 690.9, "Kr–C": 704.1, "Molière": 888.8}, {"distance_Å": 0.7, "r²SCAN": 435.0, "LDA": 429.9, "PBE0": 434.7, "ωB97M-V": 435.2, "Hartree–Fock": 441.2, "MP2": 435.7, "CCSD(T)": 436.7, "ZBL": 417.8, "Kr–C": 424.6, "Molière": 559.3}, {"distance_Å": 0.8, "r²SCAN": 278.7, "LDA": 274.1, "PBE0": 278.3, "ωB97M-V": 278.6, "Hartree–Fock": 284.8, "MP2": 279.3, "CCSD(T)": 280.2, "ZBL": 262.6, "Kr–C": 266.2, "Molière": 360.1}, {"distance_Å": 0.9, "r²SCAN": 178.5, "LDA": 174.0, "PBE0": 178.0, "ωB97M-V": 178.2, "Hartree–Fock": 184.3, "MP2": 178.7, "CCSD(T)": 179.6, "ZBL": 170.0, "Kr–C": 171.9, "Molière": 235.8}, {"distance_Å": 1.0, "r²SCAN": 113.2, "LDA": 109.1, "PBE0": 112.7, "ωB97M-V": 112.9, "Hartree–Fock": 118.5, "MP2": 112.7, "CCSD(T)": 113.8, "ZBL": 112.8, "Kr–C": 113.6, "Molière": 156.4}, {"distance_Å": 1.1, "r²SCAN": 71.45, "LDA": 68.09, "PBE0": 71.28, "ωB97M-V": 71.33, "Hartree–Fock": 76.25, "MP2": 71.03, "CCSD(T)": 71.95, "ZBL": 76.39, "Kr–C": 76.38, "Molière": 104.8}, {"distance_Å": 1.2, "r²SCAN": 45.32, "LDA": 42.39, "PBE0": 45.1, "ωB97M-V": 45.11, "Hartree–Fock": 49.63, "MP2": 44.66, "CCSD(T)": 45.57, "ZBL": 52.66, "Kr–C": 52.08, "Molière": 70.77}, {"distance_Å": 1.3, "r²SCAN": 27.85, "LDA": 25.26, "PBE0": 27.58, "ωB97M-V": 27.58, "Hartree–Fock": 32.07, "MP2": 27.28, "CCSD(T)": 28.04, "ZBL": 36.9, "Kr–C": 35.9, "Molière": 48.14}, {"distance_Å": 1.4, "r²SCAN": 15.98, "LDA": 13.75, "PBE0": 15.84, "ωB97M-V": 15.89, "Hartree–Fock": 20.03, "MP2": 15.47, "CCSD(T)": 16.17, "ZBL": 26.24, "Kr–C": 24.96, "Molière": 32.95}, {"distance_Å": 1.5, "r²SCAN": 8.002, "LDA": 5.971, "PBE0": 7.927, "ωB97M-V": 8.009, "Hartree–Fock": 11.93, "MP2": 7.459, "CCSD(T)": 8.152, "ZBL": 18.91, "Kr–C": 17.48, "Molière": 22.66}, {"distance_Å": 1.6, "r²SCAN": 2.655, "LDA": 0.786, "PBE0": 2.624, "ωB97M-V": 2.704, "Hartree–Fock": 6.414, "MP2": 2.092, "CCSD(T)": 2.753, "ZBL": 13.8, "Kr–C": 12.31, "Molière": 15.66}, {"distance_Å": 1.8, "r²SCAN": -3.122, "LDA": -4.73, "PBE0": -3.082, "ωB97M-V": -3.029, "Hartree–Fock": 0.276, "MP2": -3.588, "CCSD(T)": -3.104, "ZBL": 7.603, "Kr–C": 6.194, "Molière": 7.561}, {"distance_Å": 2.0, "r²SCAN": -5.158, "LDA": -6.573, "PBE0": -5.05, "ωB97M-V": -5.012, "Hartree–Fock": -2.015, "MP2": -5.471, "CCSD(T)": -5.178, "ZBL": 4.355, "Kr–C": 3.161, "Molière": 3.696}], "closest_approach": {"about": "The turning point of a head-on collision with that energy in the centre-of-mass frame, by interpolating each method's energies.", "values": [{"energy_eV": 1, "distance_Å": {"r²SCAN": 1.642, "LDA": 1.595, "PBE0": 1.641, "ωB97M-V": 1.643, "Hartree–Fock": 1.763, "MP2": 1.627, "CCSD(T)": 1.644, "ZBL": 2.586, "Kr–C": 2.35, "Molière": 2.372}, "formulas'_errors_in_%_of_r²SCAN's_distance": {"ZBL": 57.5, "Kr–C": 43.1, "Molière": 44.5}, "of_the_methods_but_Hartree–Fock": {"spread_in_%_of_r²SCAN's_distance": 3.0, "against_ZBL": "all stop the atoms closer together"}}, {"energy_eV": 3, "distance_Å": {"r²SCAN": 1.592, "LDA": 1.552, "PBE0": 1.591, "ωB97M-V": 1.593, "Hartree–Fock": 1.688, "MP2": 1.579, "CCSD(T)": 1.594, "ZBL": 2.141, "Kr–C": 2.016, "Molière": 2.059}, "formulas'_errors_in_%_of_r²SCAN's_distance": {"ZBL": 34.5, "Kr–C": 26.6, "Molière": 29.3}, "of_the_methods_but_Hartree–Fock": {"spread_in_%_of_r²SCAN's_distance": 2.7, "against_ZBL": "all stop the atoms closer together"}}, {"energy_eV": 10, "distance_Å": {"r²SCAN": 1.471, "LDA": 1.443, "PBE0": 1.47, "ωB97M-V": 1.471, "Hartree–Fock": 1.531, "MP2": 1.464, "CCSD(T)": 1.473, "ZBL": 1.706, "Kr–C": 1.66, "Molière": 1.723}, "formulas'_errors_in_%_of_r²SCAN's_distance": {"ZBL": 16.0, "Kr–C": 12.9, "Molière": 17.1}, "of_the_methods_but_Hartree–Fock": {"spread_in_%_of_r²SCAN's_distance": 2.0, "against_ZBL": "all stop the atoms closer together"}}, {"energy_eV": 30, "distance_Å": {"r²SCAN": 1.285, "LDA": 1.268, "PBE0": 1.284, "ωB97M-V": 1.284, "Hartree–Fock": 1.315, "MP2": 1.281, "CCSD(T)": 1.287, "ZBL": 1.36, "Kr–C": 1.349, "Molière": 1.425}, "formulas'_errors_in_%_of_r²SCAN's_distance": {"ZBL": 5.8, "Kr–C": 5.0, "Molière": 10.9}, "of_the_methods_but_Hartree–Fock": {"spread_in_%_of_r²SCAN's_distance": 1.4, "against_ZBL": "all stop the atoms closer together"}}, {"energy_eV": 100, "distance_Å": {"r²SCAN": 1.027, "LDA": 1.019, "PBE0": 1.026, "ωB97M-V": 1.027, "Hartree–Fock": 1.038, "MP2": 1.026, "CCSD(T)": 1.028, "ZBL": 1.03, "Kr–C": 1.032, "Molière": 1.112}, "formulas'_errors_in_%_of_r²SCAN's_distance": {"ZBL": 0.3, "Kr–C": 0.5, "Molière": 8.3}, "of_the_methods_but_Hartree–Fock": {"spread_in_%_of_r²SCAN's_distance": 0.9, "against_ZBL": "all stop the atoms closer together"}}, {"energy_eV": 300, "distance_Å": {"r²SCAN": 0.783, "LDA": 0.78, "PBE0": 0.783, "ωB97M-V": 0.783, "Hartree–Fock": 0.788, "MP2": 0.784, "CCSD(T)": 0.785, "ZBL": 0.771, "Kr–C": 0.774, "Molière": 0.843}, "formulas'_errors_in_%_of_r²SCAN's_distance": {"ZBL": -1.6, "Kr–C": -1.2, "Molière": 7.6}, "of_the_methods_but_Hartree–Fock": {"spread_in_%_of_r²SCAN's_distance": 0.6, "against_ZBL": "all stop the atoms farther apart"}}, {"energy_eV": 1000, "distance_Å": {"r²SCAN": 0.535, "LDA": 0.533, "PBE0": 0.535, "ωB97M-V": 0.535, "Hartree–Fock": 0.536, "MP2": 0.535, "CCSD(T)": 0.535, "ZBL": 0.532, "Kr–C": 0.536, "Molière": 0.576}, "formulas'_errors_in_%_of_r²SCAN's_distance": {"ZBL": -0.5, "Kr–C": 0.2, "Molière": 7.6}, "of_the_methods_but_Hartree–Fock": {"spread_in_%_of_r²SCAN's_distance": 0.3, "against_ZBL": "all stop the atoms farther apart"}}, {"energy_eV": 3000, "distance_Å": {"r²SCAN": 0.3637, "LDA": 0.363, "PBE0": 0.3636, "ωB97M-V": 0.3637, "Hartree–Fock": 0.3642, "MP2": 0.3639, "CCSD(T)": 0.364, "ZBL": 0.3591, "Kr–C": 0.3612, "Molière": 0.3723}, "formulas'_errors_in_%_of_r²SCAN's_distance": {"ZBL": -1.2, "Kr–C": -0.7, "Molière": 2.4}, "of_the_methods_but_Hartree–Fock": {"spread_in_%_of_r²SCAN's_distance": 0.3, "against_ZBL": "all stop the atoms farther apart"}}]}, "momentum_transfer_cross_section": {"about": "The classical scattering integral of 1 − cos θ over the impact area, at that energy in the centre-of-mass frame, by our own quadrature. A calculated curve counts only where it's positive, so the pair's attraction is left out. The nuclear stopping is the energy that the moving atom loses to one at rest, integrated over the impact area, and so is that area times half its loss in a head-on collision. It's for the elements' mean masses, and leaves out electronic stopping.", "values": [{"energy_eV": 100, "area_Å²": {"r²SCAN": 3.89, "LDA": 3.81, "PBE0": 3.88, "ωB97M-V": 3.88, "Hartree–Fock": 3.99, "MP2": 3.87, "CCSD(T)": 3.89, "ZBL": 3.96, "Kr–C": 3.96, "Molière": 4.54}, "formulas'_errors_in_%_of_r²SCAN's_area": {"ZBL": 1.9, "Kr–C": 2.0, "Molière": 16.8}, "nuclear_stopping": {"S on Nb": {"energy_in_the_laboratory_eV": 135, "eV_Å²": {"r²SCAN": 199.0, "ZBL": 203.0}}, "Nb on S": {"energy_in_the_laboratory_eV": 390, "eV_Å²": {"r²SCAN": 578.0, "ZBL": 589.0}}}}, {"energy_eV": 300, "area_Å²": {"r²SCAN": 2.37, "LDA": 2.35, "PBE0": 2.37, "ωB97M-V": 2.37, "Hartree–Fock": 2.4, "MP2": 2.37, "CCSD(T)": 2.38, "ZBL": 2.29, "Kr–C": 2.31, "Molière": 2.72}, "formulas'_errors_in_%_of_r²SCAN's_area": {"ZBL": -3.7, "Kr–C": -2.8, "Molière": 14.7}, "nuclear_stopping": {"S on Nb": {"energy_in_the_laboratory_eV": 404, "eV_Å²": {"r²SCAN": 365.0, "ZBL": 352.0}}, "Nb on S": {"energy_in_the_laboratory_eV": 1169, "eV_Å²": {"r²SCAN": 1060.0, "ZBL": 1020.0}}}}, {"energy_eV": 1000, "area_Å²": {"r²SCAN": 1.17, "LDA": 1.16, "PBE0": 1.17, "ωB97M-V": 1.17, "Hartree–Fock": 1.18, "MP2": 1.17, "CCSD(T)": 1.17, "ZBL": 1.14, "Kr–C": 1.16, "Molière": 1.36}, "formulas'_errors_in_%_of_r²SCAN's_area": {"ZBL": -2.4, "Kr–C": -1.2, "Molière": 16.3}, "nuclear_stopping": {"S on Nb": {"energy_in_the_laboratory_eV": 1345, "eV_Å²": {"r²SCAN": 600.0, "ZBL": 585.0}}, "Nb on S": {"energy_in_the_laboratory_eV": 3898, "eV_Å²": {"r²SCAN": 1740.0, "ZBL": 1700.0}}}}, {"energy_eV": 3000, "area_Å²": {"r²SCAN": 0.562, "LDA": 0.56, "PBE0": 0.561, "ωB97M-V": 0.562, "Hartree–Fock": 0.563, "MP2": 0.562, "CCSD(T)": 0.563, "ZBL": 0.547, "Kr–C": 0.554, "Molière": 0.617}, "formulas'_errors_in_%_of_r²SCAN's_area": {"ZBL": -2.7, "Kr–C": -1.3, "Molière": 9.8}, "nuclear_stopping": {"S on Nb": {"energy_in_the_laboratory_eV": 4035, "eV_Å²": {"r²SCAN": 865.0, "ZBL": 841.0}}, "Nb on S": {"energy_in_the_laboratory_eV": 11694, "eV_Å²": {"r²SCAN": 2510.0, "ZBL": 2440.0}}}}]}, "electronic_states": {"about": "In r²SCAN. The screening is the energy as a share of the bare nuclei's repulsion. The spin is the excess of electrons with one spin over those with the other, or 2S. Where S² is well over S(S + 1), the determinant mixes several spin states, and its spin needn't be the true ground state's. Other methods' spins are given where their lowest configuration's differs. A dipole is positive if the second atom's end is. The next configuration's energy is over the lowest's, and is given only where one that was run lies within 1 eV. It has to differ in its numbers of σ, π, δ or φ electrons, or of doubly filled orbitals.", "values": [{"distance_Å": 0.2, "screening": 0.25, "electrons": "24 σ, 25 π, 8 δ", "spin": 1, "S²": 0.78, "highest_filled_level_eV": -4.02, "dipole_D": 0.65, "spin_in_other_methods": {"Hartree–Fock": 3}, "next_configuration_eV": 0.02, "starts_tried": 10}, {"distance_Å": 0.25, "screening": 0.191, "electrons": "23 σ, 26 π, 8 δ", "spin": 3, "S²": 3.75, "highest_filled_level_eV": -4.24, "dipole_D": 1.24, "spin_in_other_methods": {"LDA": 1, "ωB97M-V": 1}, "next_configuration_eV": 0.23, "starts_tried": 12}, {"distance_Å": 0.3, "screening": 0.15, "electrons": "23 σ, 26 π, 8 δ", "spin": 3, "S²": 3.75, "highest_filled_level_eV": -4.26, "dipole_D": 0.31, "spin_in_other_methods": {"LDA": 1, "ωB97M-V": 1, "CCSD(T)": 1}, "next_configuration_eV": 0.34, "starts_tried": 13}, {"distance_Å": 0.35, "screening": 0.122, "electrons": "23 σ, 26 π, 8 δ", "spin": 3, "S²": 3.75, "highest_filled_level_eV": -4.18, "dipole_D": -0.37, "spin_in_other_methods": {"LDA": 1, "ωB97M-V": 1, "CCSD(T)": 1}, "next_configuration_eV": 0.3, "starts_tried": 14}, {"distance_Å": 0.4, "screening": 0.1, "electrons": "25 σ, 24 π, 8 δ", "spin": 1, "S²": 0.75, "highest_filled_level_eV": -3.34, "dipole_D": -0.65, "starts_tried": 9}, {"distance_Å": 0.45, "screening": 0.0803, "electrons": "25 σ, 24 π, 8 δ", "spin": 1, "S²": 0.75, "highest_filled_level_eV": -3.14, "dipole_D": -1.02, "starts_tried": 7}, {"distance_Å": 0.5, "screening": 0.0649, "electrons": "25 σ, 24 π, 8 δ", "spin": 1, "S²": 0.75, "highest_filled_level_eV": -3.27, "dipole_D": -0.76, "starts_tried": 6}, {"distance_Å": 0.6, "screening": 0.0446, "electrons": "25 σ, 24 π, 8 δ", "spin": 1, "S²": 0.75, "highest_filled_level_eV": -3.36, "dipole_D": -0.68, "next_configuration_eV": 0.76, "starts_tried": 6}, {"distance_Å": 0.7, "screening": 0.0322, "electrons": "24 σ, 25 π, 8 δ", "spin": 1, "S²": 0.75, "highest_filled_level_eV": -2.9, "dipole_D": 2.34, "next_configuration_eV": 0.27, "starts_tried": 6}, {"distance_Å": 0.8, "screening": 0.0236, "electrons": "24 σ, 25 π, 8 δ", "spin": 1, "S²": 0.76, "highest_filled_level_eV": -3.07, "dipole_D": 2.0, "next_configuration_eV": 0.55, "starts_tried": 10}, {"distance_Å": 0.9, "screening": 0.017, "electrons": "25 σ, 24 π, 8 δ", "spin": 1, "S²": 0.75, "highest_filled_level_eV": -3.36, "dipole_D": -0.03, "next_configuration_eV": 0.11, "starts_tried": 19}, {"distance_Å": 1.0, "screening": 0.012, "electrons": "25 σ, 24 π, 8 δ", "spin": 1, "S²": 0.75, "highest_filled_level_eV": -3.23, "dipole_D": 1.08, "spin_in_other_methods": {"Hartree–Fock": 5}, "next_configuration_eV": 0.36, "starts_tried": 20}, {"distance_Å": 1.1, "screening": 0.00832, "electrons": "26 σ, 24 π, 7 δ", "spin": 1, "S²": 0.76, "highest_filled_level_eV": -3.28, "dipole_D": 1.04, "spin_in_other_methods": {"Hartree–Fock": 5}, "next_configuration_eV": 0.51, "starts_tried": 19}, {"distance_Å": 1.2, "screening": 0.00576, "electrons": "27 σ, 24 π, 6 δ", "spin": 1, "S²": 1.76, "highest_filled_level_eV": -3.41, "dipole_D": -1.66, "spin_in_other_methods": {"LDA": 3, "PBE0": 3, "ωB97M-V": 3, "Hartree–Fock": 5, "MP2": 3, "CCSD(T)": 3}, "next_configuration_eV": 0.31, "starts_tried": 42}, {"distance_Å": 1.3, "screening": 0.00383, "electrons": "27 σ, 24 π, 6 δ", "spin": 3, "S²": 3.76, "highest_filled_level_eV": -3.78, "dipole_D": -0.41, "next_configuration_eV": 0.85, "starts_tried": 40}, {"distance_Å": 1.4, "screening": 0.00237, "electrons": "27 σ, 24 π, 6 δ", "spin": 3, "S²": 3.76, "highest_filled_level_eV": -3.73, "dipole_D": 0.39, "next_configuration_eV": 0.22, "starts_tried": 37}, {"distance_Å": 1.5, "screening": 0.00127, "electrons": "27 σ, 24 π, 6 δ", "spin": 3, "S²": 3.76, "highest_filled_level_eV": -3.66, "dipole_D": 1.11, "next_configuration_eV": 0.18, "starts_tried": 38}, {"distance_Å": 1.6, "screening": 0.00045, "electrons": "27 σ, 24 π, 6 δ", "spin": 3, "S²": 3.76, "highest_filled_level_eV": -3.69, "dipole_D": 1.72, "next_configuration_eV": 0.19, "starts_tried": 38}, {"distance_Å": 1.8, "screening": -0.000595, "electrons": "27 σ, 24 π, 6 δ", "spin": 3, "S²": 3.77, "highest_filled_level_eV": -3.95, "dipole_D": 2.83, "next_configuration_eV": 0.28, "starts_tried": 38}, {"distance_Å": 2.0, "screening": -0.00109, "electrons": "27 σ, 24 π, 6 δ", "spin": 3, "S²": 3.8, "highest_filled_level_eV": -4.32, "dipole_D": 3.9, "next_configuration_eV": 0.38, "starts_tried": 28}]}, "convergence_with_the_basis": [{"distance_Å": 0.35, "r²SCAN_eV": {"double_zeta": 3313.7, "triple_zeta": 3291.1, "quadruple_zeta": 3288.3}, "triple_over_quadruple_in_%": 0.1}, {"distance_Å": 0.8, "r²SCAN_eV": {"double_zeta": 280.9, "triple_zeta": 278.7, "quadruple_zeta": 278.0}, "triple_over_quadruple_in_%": 0.3}, {"distance_Å": 1.3, "r²SCAN_eV": {"double_zeta": 28.31, "triple_zeta": 27.85, "quadruple_zeta": 27.75}, "triple_over_quadruple_in_%": 0.4}, {"distance_Å": 1.6, "r²SCAN_eV": {"double_zeta": 2.8, "triple_zeta": 2.655, "quadruple_zeta": 2.631}, "triple_over_quadruple_in_%": 0.9}], "against_VASP": {"about": "How close VASP's PAW files can come. These are other runs than those above: r²SCAN without spin and with Fermi smearing of 0.3 eV, for the pair and its atoms, so that both codes treat spin and occupations alike. The values are free energies. VASP had its PBE-made files, a cubic box of 11 Å and the stated cutoff. Its error is against PySCF with all electrons, and includes those of its frozen cores, its overlapping spheres, its cutoff and its box, and that of PySCF's basis. The box's reached 3.5% in tests with Cs, at 3 eV. VASP's error is given as a percentage only where the all-electron repulsion is over 3 eV. A null is a run that didn't converge or finish, as VASP's may not where its spheres overlap far.", "values": [{"distance_Å": 0.9, "all_electrons_eV": 175.8, "VASP_eV": {"S and Nb_pv at 400 eV": 120.7, "S and Nb_sv at 400 eV": 148.6, "S_h and Nb_sv_GW at 900 eV": 165.6}, "error_in_%": {"S and Nb_pv at 400 eV": -31.3, "S and Nb_sv at 400 eV": -15.5, "S_h and Nb_sv_GW at 900 eV": -5.8}}, {"distance_Å": 1.0, "all_electrons_eV": 110.6, "VASP_eV": {"S and Nb_pv at 400 eV": 82.23, "S and Nb_sv at 400 eV": 96.6, "S_h and Nb_sv_GW at 900 eV": 106.6}, "error_in_%": {"S and Nb_pv at 400 eV": -25.6, "S and Nb_sv at 400 eV": -12.6, "S_h and Nb_sv_GW at 900 eV": -3.6}}, {"distance_Å": 1.1, "all_electrons_eV": 68.98, "VASP_eV": {"S and Nb_pv at 400 eV": 56.34, "S and Nb_sv at 400 eV": 61.8, "S_h and Nb_sv_GW at 900 eV": 67.01}, "error_in_%": {"S and Nb_pv at 400 eV": -18.3, "S and Nb_sv at 400 eV": -10.4, "S_h and Nb_sv_GW at 900 eV": -2.9}}, {"distance_Å": 1.2, "all_electrons_eV": 42.92, "VASP_eV": {"S and Nb_pv at 400 eV": 38.52, "S and Nb_sv at 400 eV": 39.0, "S_h and Nb_sv_GW at 900 eV": 41.92}, "error_in_%": {"S and Nb_pv at 400 eV": -10.3, "S and Nb_sv at 400 eV": -9.1, "S_h and Nb_sv_GW at 900 eV": -2.3}}, {"distance_Å": 1.3, "all_electrons_eV": 25.78, "VASP_eV": {"S and Nb_pv at 400 eV": 25.61, "S and Nb_sv at 400 eV": 23.78, "S_h and Nb_sv_GW at 900 eV": 25.33}, "error_in_%": {"S and Nb_pv at 400 eV": -0.7, "S and Nb_sv at 400 eV": -7.8, "S_h and Nb_sv_GW at 900 eV": -1.7}}, {"distance_Å": 1.4, "all_electrons_eV": 13.99, "VASP_eV": {"S and Nb_pv at 400 eV": 15.36, "S and Nb_sv at 400 eV": 13.09, "S_h and Nb_sv_GW at 900 eV": 13.77}, "error_in_%": {"S and Nb_pv at 400 eV": 9.8, "S and Nb_sv at 400 eV": -6.4, "S_h and Nb_sv_GW at 900 eV": -1.6}}, {"distance_Å": 1.5, "all_electrons_eV": 6.036, "VASP_eV": {"S and Nb_pv at 400 eV": 7.414, "S and Nb_sv at 400 eV": 5.619, "S_h and Nb_sv_GW at 900 eV": 5.899}, "error_in_%": {"S and Nb_pv at 400 eV": 22.8, "S and Nb_sv at 400 eV": -6.9, "S_h and Nb_sv_GW at 900 eV": -2.3}}, {"distance_Å": 1.6, "all_electrons_eV": 0.757, "VASP_eV": {"S and Nb_pv at 400 eV": 1.723, "S and Nb_sv at 400 eV": 0.54, "S_h and Nb_sv_GW at 900 eV": 0.659}}, {"distance_Å": 1.8, "all_electrons_eV": -4.816, "VASP_eV": {"S and Nb_pv at 400 eV": -4.469, "S and Nb_sv at 400 eV": -4.891, "S_h and Nb_sv_GW at 900 eV": -4.862}}, {"distance_Å": 2.0, "all_electrons_eV": -6.654, "VASP_eV": {"S and Nb_pv at 400 eV": -6.528, "S and Nb_sv at 400 eV": -6.686, "S_h and Nb_sv_GW at 900 eV": -6.673}}, {"distance_Å": 2.2, "all_electrons_eV": -6.713, "VASP_eV": {"S and Nb_pv at 400 eV": -6.659, "S and Nb_sv at 400 eV": -6.732, "S_h and Nb_sv_GW at 900 eV": -6.72}}]}, "run_times": ["a free atom's levels in PySCF, in r²SCAN and then Hartree–Fock, to choose its frozen core, 2 runs (1 atoms): 3 to 13 s each on 16 vCPUs (AMD EPYC).", "all-electron runs of a free atom in PySCF: a search of its configurations in r²SCAN, and then LDA, PBE0, ωB97M-V, Hartree–Fock, MP2 and CCSD(T), 2 runs (1 atoms): 8 to 170 s each on 16 vCPUs (AMD EPYC, Intel Xeon).", "all-electron runs of the pair at each distance in PySCF: a search of its configurations in r²SCAN, and then LDA, PBE0, ωB97M-V, Hartree–Fock, MP2 and CCSD(T) (2 atoms): 3,674 s on 32 vCPUs (AMD EPYC).", "a search of the pair's configurations, in all-electron Hartree–Fock in PySCF (2 atoms): 717 s on 16 vCPUs (AMD EPYC).", "all-electron runs of a free atom in PySCF, from each high-spin filling of its s and d orbitals: r²SCAN, LDA, PBE0, ωB97M-V, Hartree–Fock, MP2 and CCSD(T) (1 atoms): 182 s on 16 vCPUs (AMD EPYC).", "all-electron r²SCAN single points without spin in PySCF, of the pair and its atoms (2 atoms): 65 s on 16 vCPUs (AMD EPYC)."]}